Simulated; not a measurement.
{"formula": "Tl2Sn2S3", "space_group": "C2/c", "property": "phonon spectrum", "method": {"name": "harmonic phonons by finite displacements in r²SCAN+rVV10", "program": "The DFT code for the forces and phonopy 4.13 for the interpolation, with our own scripts for the force constants and sums", "known_error": "In our tests of r²SCAN on insulators without moments, the highest optical frequency at Γ, without any longitudinal shift, was typically 1.3% from the measured one (91 crystals) and the entropy at 298 K 1.2% (62), with nine in ten within about 6 and 4%, but one soft polar mode was 30% too low."}, "notes": ["The force constants are from frozen waves at 6 distinct wavevectors, on a superlattice that is at least 14 Å across.", "The LO–TO splitting is from Born charges and ε∞ found by perturbation theory with r²SCAN.", "The optical frequencies at Γ are without the shift of the longitudinal modes.", "The sums over the modes are given whether or not the crystal survives to each temperature, and leave out anharmonicity and thermal expansion.", "An instability between the calculated wavevectors could be missed, as could a weak one to a uniform strain.", "The Debye temperature is that of a Debye spectrum with the same mean frequency, and can lie far from the usual one, which rests on the sound waves.", "Wavevectors q are in the reciprocal axes of the conventional cell.", "The vibrations are calculated without spin–orbit coupling, which can shift them with such heavy atoms.", "The remaining notes are on the crystal's structure and ground state.", "Without spin–orbit coupling, a narrow gap in r²SCAN+rVV10 of a compound of Sb, Te, Hg or Tl can be too wide as well as too narrow."], "caution": "Some of these results are doubtful; see the notes after them.", "values": {"has_imaginary_modes": false, "highest_frequency_cm-1": 300, "optical_frequencies_at_gamma_cm-1": [28, 33, 34, 36, 41, 42, 43, 46, 47, 48, 55, 56, 59, 59, 67, 70, 77, 84, 87, 101, 105, 110, 154, 162, 166, 168, 176, 196, 197, 205, 216, 227, 240, 249, 254, 259, 277, 285, 289], "highest_longitudinal_frequency_at_gamma_cm-1": 300, "frequencies_at_zone_boundary_cm-1": {"q = (1/2, 1/2, 0)": [19, 24, 27, 31, 33, 36, 38, 41, 43, 45, 46, 47, 54, 55, 59, 60, 64, 72, 78, 83, 87, 90, 99, 103, 107, 156, 160, 166, 169, 178, 194, 202, 212, 217, 234, 239, 252, 256, 268, 276, 283, 298], "q = (1, 0, 0)": [24, 25, 26, 33, 35, 36, 36, 38, 43, 44, 47, 48, 53, 58, 58, 58, 69, 70, 79, 86, 88, 96, 99, 103, 104, 147, 158, 160, 161, 173, 204, 204, 209, 217, 247, 250, 255, 257, 273, 275, 285, 287], "q = (1, 0, 1/2)": [25, 25, 30, 30, 36, 36, 38, 38, 41, 41, 43, 43, 55, 55, 62, 62, 70, 70, 79, 79, 93, 93, 100, 100, 137, 137, 159, 159, 168, 168, 209, 209, 218, 218, 232, 232, 258, 258, 269, 269, 284, 284], "q = (1/2, 1/2, 1/2)": [26, 29, 30, 32, 36, 36, 39, 39, 41, 42, 47, 48, 52, 53, 59, 61, 73, 76, 78, 80, 90, 95, 99, 101, 135, 137, 156, 165, 167, 172, 203, 207, 215, 220, 237, 239, 254, 262, 274, 275, 278, 285], "q = (0, 0, 1/2)": [28, 28, 31, 31, 33, 33, 39, 39, 42, 42, 48, 48, 52, 52, 56, 56, 71, 71, 82, 82, 92, 92, 104, 104, 135, 135, 158, 158, 178, 178, 202, 202, 211, 211, 254, 254, 257, 257, 271, 271, 284, 284]}, "dispersion_cm-1": {"(ζ, 0, 0)": {"ζ = 0": [0, 0, 0, 33, 34, 36, 38, 41, 42, 46, 47, 47, 48, 55, 56, 59, 67, 69, 77, 84, 84, 87, 101, 107, 110, 162, 164, 166, 167, 176, 197, 205, 215, 216, 240, 249, 254, 259, 260, 277, 288, 289], "ζ = 1/2*": [15, 16, 25, 32, 33, 37, 38, 39, 41, 44, 48, 48, 49, 54, 57, 59, 68, 74, 79, 83, 86, 90, 99, 106, 107, 156, 160, 162, 165, 175, 198, 207, 212, 218, 242, 249, 254, 257, 270, 275, 287, 288], "ζ = 1": [24, 25, 26, 33, 35, 36, 36, 38, 43, 44, 47, 48, 53, 58, 58, 58, 69, 70, 79, 86, 88, 96, 99, 103, 104, 147, 158, 160, 161, 173, 204, 204, 209, 217, 247, 250, 255, 257, 273, 275, 285, 287]}, "(0, ζ, 0)": {"ζ = 0": [0, 0, 0, 28, 33, 34, 36, 41, 42, 43, 46, 47, 48, 55, 56, 59, 59, 70, 77, 79, 84, 87, 101, 105, 110, 154, 166, 167, 175, 176, 196, 197, 210, 216, 227, 240, 249, 256, 259, 285, 289, 300], "ζ = 1/2*": [13, 26, 28, 31, 32, 36, 39, 41, 43, 44, 46, 50, 50, 55, 59, 61, 68, 69, 80, 81, 88, 90, 99, 103, 106, 158, 159, 167, 167, 177, 196, 201, 215, 215, 234, 241, 249, 252, 273, 275, 282, 299], "ζ = 1": [24, 25, 26, 33, 35, 36, 36, 38, 43, 44, 47, 48, 53, 58, 58, 58, 69, 70, 79, 86, 88, 96, 99, 103, 104, 147, 158, 160, 161, 173, 204, 204, 209, 217, 247, 250, 255, 257, 273, 275, 285, 287]}, "(0, 0, ζ)": {"ζ = 0": [0, 0, 0, 33, 34, 36, 40, 41, 42, 44, 46, 47, 48, 55, 56, 59, 65, 67, 77, 84, 87, 99, 101, 110, 129, 162, 166, 167, 168, 176, 196, 197, 205, 216, 240, 249, 254, 259, 265, 277, 289, 289], "ζ = 1/4*": [12, 16, 28, 32, 35, 36, 38, 41, 42, 42, 47, 49, 49, 52, 58, 58, 62, 64, 86, 87, 90, 97, 100, 106, 129, 152, 159, 166, 173, 176, 196, 205, 208, 213, 243, 251, 257, 258, 269, 275, 286, 288], "ζ = 1/2": [28, 28, 31, 31, 33, 33, 39, 39, 42, 42, 48, 48, 52, 52, 56, 56, 71, 71, 82, 82, 92, 92, 104, 104, 135, 135, 158, 158, 178, 178, 202, 202, 211, 211, 254, 254, 257, 257, 271, 271, 284, 284]}}, "density_of_states": {"bin_width_cm-1": 20, "percent_of_modes": [2, 16, 18, 8, 10, 4, 2, 4, 7, 1, 8, 3, 7, 5, 5]}, "mean_frequency_cm-1": 124, "mean_frequency_by_element_cm-1": {"Tl": 47, "Sn": 93, "S": 197}, "debye_temperature_of_the_mean_frequency_K": 238, "widest_gap_cm-1": 15, "branch_groups": [{"branches": 30, "range_cm-1": [0, 179], "kinetic_energy_percent": {"Tl": 40, "Sn": 35, "S": 25}}, {"branches": 12, "range_cm-1": [194, 300], "kinetic_energy_percent": {"S": 88, "Sn": 12}}], "zero_point_energy_meV_per_atom": 23.1, "vibrational_free_energy_meV_per_atom": {"50 K": 21, "100 K": 12, "200 K": -18, "298 K": -60, "600 K": -232, "1000 K": -520}, "vibrational_entropy_J_per_K_mol_atoms": {"50 K": 10.9, "100 K": 21.7, "200 K": 36.2, "298 K": 45.5, "600 K": 62.6, "1000 K": 75.2}, "isochoric_heat_capacity_J_per_K_mol_atoms": {"50 K": 12.6, "100 K": 18.6, "200 K": 22.8, "298 K": 23.9, "600 K": 24.7, "1000 K": 24.8}, "isochoric_specific_heat_at_298_K_J_per_g_K": 0.225, "mean_on_site_force_constant_N_per_m": {"Tl": 33, "Sn": 92, "S": 82}, "rms_displacement_along_one_axis_at_298_K_Å": null, "rms_displacement_along_one_axis_at_0_K_Å": null, "rms_displacement_by_axis_at_298_K_Å": null}, "structure": {"cell": {"a": 14.218, "b": 7.952, "c": 7.044, "beta": 106.02}, "sites": [["Tl", "8f", 0.1181, 0.1061, 0.015], ["Sn", "8f", 0.1202, 0.369, 0.4569], ["S", "4e", 0, 0.5877, 0.25], ["S", "8f", 0.2262, 0.4186, 0.1874]], "relaxed_in": "r²SCAN+rVV10", "starting_structure": "a calculated one from the Materials Project"}, "ground_state": {"method": "r²SCAN+rVV10", "program": "dft", "energy_above_hull_meV_per_atom": 0, "magnetic_order": "none"}, "notes_on_the_results": {"notes": ["No mode is imaginary at the wavevectors that were calculated. Between them the interpolation dips to 6i cm⁻¹ in a few modes, which is probably its own error. Calculated directly at q = (1/4, 0, 1/8), where it gave 6i, the lowest mode is 13 cm⁻¹.", "The zone's boundary is listed only where a wave doubles the cell. The softest mode there has 61% of its kinetic energy on Tl, 29% on Sn and 11% on S, and moves the atoms mostly along c. Tl moves furthest.", "The displacements are unsettled and may be far off, and the sums at 50 to 200 K are less sure than the rest, since they rest on the longest waves, which the interpolation makes too soft.", "The dispersion's lines are in the reciprocal axes of the conventional cell, and run from Γ up to the wave that doubles the primitive cell. A point with * is interpolated, which is least sure for the lowest branches, and can make a real mode imaginary. At ζ = 0 the longitudinal modes have their shift for that direction. Here the interpolation may well make the lowest modes too soft."]}, "run_times": {"this_property": ["r²SCAN+rVV10 single point, 110 runs: from 12 s (14 atoms, 160 k-points) to 3.8 min (112 atoms, 20 k-points) on 16 vCPUs, summing to 2.1 h.", "r²SCAN DFPT permittivity and Born charges with their ground state (14 atoms, 72 k-points, 252-point k-mesh for the density and further k-points of its own for the field's response): 2.4 min on 16 vCPUs (AMD EPYC).", "phonopy, phonon spectrum and thermal properties from given force constants (14 atoms): 4 s on 4 vCPUs (AMD EPYC).", "phonopy, phonon density of states from given force constants (14 atoms): 2 s on 4 vCPUs (AMD EPYC).", "phonopy, phonon dispersion from given force constants (14 atoms): 1 s on 4 vCPUs (AMD EPYC).", "Together these used 34 vCPU-hours."]}}